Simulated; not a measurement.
{"material": "amorphous SiO₂/largely crystalline HfO₂ with an oxide layer of 75% Sc and 25% Ti", "family": "dipole layers between amorphous silica and largely crystalline hafnia", "design": {"dopant": "Ti", "codopant": "Sc", "share": 75}, "added_cations_1e14_per_cm2": {"Sc": 5.44, "Ti": 1.81}, "method": "Learned potentials made this structure. NEP89 quenched the two films, and PET-MAD relaxed them, and then, with every mass set to 25 u, melted the middle of the stack at 5000 K, held it at 3200 K for 4.5 ps, cooled it to 1400 K in 9 ps and then to 100 K, and relaxed it. r²SCAN at 500 eV (PAW, Γ point, dipole correction) then relaxed it for up to 12 steps, towards 0.12 eV/Å. Atoms tagged 0 stayed where the potentials put them, and those tagged 2 moved as one body. The undoped stacks' and crystalline oxides' values were calculated beforehand in the DFT code, with the same PAW files. A threshold shift is the vacuum step of a blank, which is the same stack with a layer of HfO₂, less this stack's.", "check_against_measurements": "This method missed its check: for six elements, differences between mean shifts were 0.32 V off, where 0.25 was allowed and predicting no change gives 0.44. That supports a large change's direction, and not its size. The other quantities are unchecked. Measured with Sc alone, in other stacks: −0.05 V for a whole film of its oxide, with fixed charge taken out (Adachi et al., ECS Transactions 11(4), 157, 2007). Measured with Ti alone, in other stacks: about +0.25 V for 1 nm of its oxide (Maeng et al., Applied Physics Letters 96, 082905, 2010).", "limits": "There is no silicon channel, gate metal or fixed charge, and the layer was put at the interface by hand. The potentials have no explicit long-range electrostatics. PET-MAD's energies favour large dipoles more than r²SCAN's do, so it probably exaggerates differences between layers. The slab's free faces can set its gap. The melt's height is fixed by an assumed volume for each oxide, which the added thickness mostly repeats.", "note": "This is one small glass. Its step scatters from glass to glass by 0.6 to 1.2 V, depending on the layer, so only the mean of many is a prediction. A state's shares are as the DFT code divides it among the atoms, and another division would give other shares.", "zero_of_the_shifts": "The blank only adds HfO₂ to HfO₂, which should shift nothing, yet its vacuum step lies 0.26 ± 0.05 V from that of the stack with no layer, for an unknown cause. So the zero of these shifts is unsure by about that much, and those from the blank were mostly more negative than the measured ones. This layer's mean shift is negative from the blank and positive from the stack with no layer, so the calculation doesn't show which way it moves a threshold.", "threshold_shift_of_all_cells_V": {"mean": -0.134, "standard_error": 0.06, "cells": 128, "mean_from_the_stack_with_no_layer": 0.131}, "r2SCAN": {"vacuum_step_hafnia_less_silica_eV": -1.158, "slab_gap_eV": 4.067, "highest_filled_state_shares": {"O": 0.94, "Si": 0.0, "Hf": 0.05, "Ti": 0.01, "Sc": 0.01}, "lowest_empty_state_shares": {"O": 0.22, "Si": 0.01, "Hf": 0.04, "Ti": 0.7, "Sc": 0.02}, "threshold_shift_V": -0.664, "largest_force_left_eV_per_angstrom": 0.09, "dopants": {"Sc": {"effective_coordination_number": 5.13, "oxygen_bond_angstrom": 2.088, "share_of_its_oxygens_on_Si": 0.25, "share_of_its_oxygens_on_Hf": 0.75}, "Ti": {"effective_coordination_number": 4.08, "oxygen_bond_angstrom": 1.838, "share_of_its_oxygens_on_Si": 0.78, "share_of_its_oxygens_on_Hf": 0.22}}, "Si_O_Si_bridges": 42, "oxygens_on_one_Si": 12, "O_O_bonds": 0}, "structure_from_the_learned_potentials": {"cell_angstrom": [10.5, 10.5, 29.0], "elements": "O O Si O O O O O O Si Si Si Si O O Si O Si O O O Si Si O O Si O O Si O O O O Si O Si Si O O Si O O O O O O O O Si O O O Si O O O O Si Si Si Si O Si Si O O O O O Si O O Hf O O Hf O Hf Hf O O O Hf Hf O O Hf O Hf O Hf O O O Hf O Hf O O O O O Hf O O O O O O O O O O O O O O O O Hf O O Hf Hf O O O Hf O O Hf Hf O O O Hf O O Hf Hf O Hf Hf Hf O Ti Sc O O O O O Sc O O Sc O Ti O Sc Sc O O Sc O", "tags": "110010010100100011101110111010101001111001101001011001010110000100111010212121212121211122222212111112212222111211112111111211222211222212212122111111111111111111111", "positions_angstrom": [[5.833, 8.922, 14.646], [4.298, 8.482, 10.067], [0.344, 5.976, 6.378], [9.718, 9.804, 5.567], [2.973, 1.929, 8.769], [4.152, 6.838, 8.065], [7.251, 0.693, 5.451], [9.584, 4.247, 10.828], [0.529, 8.757, 7.685], [8.43, 10.084, 10.747], [0.458, 9.596, 9.058], [3.5, 6.407, 6.638], [3.025, 4.809, 11.457], [6.832, 5.11, 6.928], [0.654, 3.058, 8.11], [5.507, 4.121, 6.797], [7.058, 10.248, 9.912], [8.993, 7.72, 12.779], [7.967, 5.648, 9.319], [6.113, 8.684, 8.071], [9.989, 2.699, 12.816], [4.191, 2.856, 9.38], [8.454, 5.424, 10.851], [4.323, 5.068, 6.181], [10.289, 7.954, 13.67], [2.049, 9.88, 11.806], [3.927, 2.962, 15.488], [5.189, 3.599, 8.305], [1.367, 1.994, 9.065], [5.562, 2.706, 5.925], [4.24, 4.52, 12.464], [8.28, 10.356, 7.654], [5.666, 10.287, 12.18], [6.818, 10.139, 8.338], [4.544, 0.043, 5.535], [0.29, 3.458, 11.557], [3.514, 1.883, 14.344], [8.37, 5.846, 17.932], [9.522, 9.384, 9.805], [5.759, 1.071, 6.088], [3.595, 9.379, 7.685], [3.018, 6.374, 11.08], [5.036, 1.991, 10.5], [9.48, 6.137, 7.308], [3.15, 0.526, 11.471], [8.721, 3.647, 7.658], [3.735, 7.748, 5.676], [1.463, 9.377, 10.34], [0.486, 8.895, 6.051], [0.962, 2.345, 10.598], [9.206, 6.689, 11.542], [1.92, 6.02, 6.856], [4.563, 8.34, 8.489], [8.738, 1.028, 11.38], [1.916, 9.595, 5.606], [3.324, 4.027, 10.083], [0.292, 7.362, 5.482], [3.862, 7.693, 11.425], [4.678, 0.992, 11.772], [8.717, 0.44, 6.183], [3.476, 9.358, 6.057], [0.119, 4.393, 5.899], [10.071, 3.192, 6.894], [8.505, 1.833, 12.778], [9.642, 1.796, 6.181], [0.574, 0.648, 8.681], [5.228, 7.426, 12.241], [1.525, 4.412, 12.029], [4.544, 1.98, 13.095], [8.234, 5.179, 7.795], [8.221, 9.066, 12.016], [5.866, 0.78, 7.684], [6.654, 5.951, 22.022], [3.158, 3.166, 19.902], [4.905, 7.064, 21.731], [6.73, 7.09, 18.243], [6.653, 4.578, 23.494], [4.89, 4.369, 19.46], [1.406, 3.287, 23.122], [3.231, 5.377, 16.158], [3.156, 4.578, 23.493], [6.619, 0.437, 19.676], [8.405, 8.538, 23.118], [4.701, 9.68, 16.037], [1.408, 9.793, 21.536], [3.072, 8.412, 15.734], [8.414, 4.458, 19.444], [10.106, 0.469, 19.879], [3.154, 5.951, 22.02], [3.154, 9.828, 23.494], [10.155, 0.704, 22.018], [10.155, 4.581, 23.495], [3.155, 2.137, 23.549], [6.655, 7.387, 23.547], [1.34, 9.664, 19.465], [1.406, 4.542, 21.538], [2.732, 7.077, 17.207], [10.177, 5.673, 19.926], [5.389, 5.562, 17.754], [1.491, 0.52, 17.992], [7.109, 5.112, 11.688], [8.403, 4.542, 21.54], [8.405, 3.287, 23.122], [5.103, 8.257, 17.599], [10.155, 2.139, 23.546], [3.154, 7.387, 23.545], [4.905, 1.816, 21.732], [10.155, 7.39, 23.546], [6.884, 3.136, 16.555], [1.268, 5.719, 17.903], [7.186, 2.713, 12.801], [8.403, 9.792, 21.534], [2.877, 8.428, 18.905], [10.174, 8.497, 19.309], [6.501, 0.334, 16.262], [3.181, 0.29, 19.983], [8.404, 7.067, 21.731], [4.738, 2.964, 17.936], [6.64, 5.754, 19.921], [6.449, 1.705, 17.841], [8.155, 8.587, 17.528], [8.577, 0.796, 17.739], [10.444, 1.778, 17.699], [6.654, 0.702, 22.022], [4.626, 0.355, 17.88], [10.013, 3.253, 18.997], [10.154, 9.83, 23.488], [1.406, 8.537, 23.118], [4.904, 9.789, 21.537], [1.406, 1.819, 21.731], [8.411, 9.769, 19.325], [1.511, 4.431, 19.417], [4.906, 4.54, 21.536], [6.656, 2.137, 23.548], [6.656, 9.828, 23.493], [4.905, 8.535, 23.121], [3.226, 5.662, 19.786], [8.405, 1.818, 21.731], [3.154, 0.702, 22.022], [5.311, 4.269, 16.182], [1.404, 7.067, 21.73], [4.814, 9.479, 19.376], [10.154, 5.953, 22.022], [4.906, 3.286, 23.12], [1.801, 3.093, 17.752], [6.338, 8.643, 12.986], [1.081, 8.823, 14.924], [0.083, 2.638, 15.927], [10.434, 10.308, 15.708], [2.0, 2.44, 14.152], [8.7, 0.892, 14.083], [1.11, 10.329, 13.053], [0.274, 1.301, 14.345], [2.888, 8.597, 12.362], [0.842, 7.745, 16.648], [8.329, 10.146, 15.958], [3.513, 0.428, 15.011], [6.037, 4.195, 12.828], [6.657, 8.441, 19.698], [1.974, 3.788, 15.874], [10.111, 6.925, 18.076], [7.676, 7.462, 13.665], [6.081, 4.866, 14.454], [3.165, 1.75, 18.514], [6.848, 3.208, 19.35]]}, "structure_after_r2SCAN": {"cell_angstrom": [10.5, 10.5, 29.0], "elements": "O O Si O O O O O O Si Si Si Si O O Si O Si O O O Si Si O O Si O O Si O O O O Si O Si Si O O Si O O O O O O O O Si O O O Si O O O O Si Si Si Si O Si Si O O O O O Si O O Hf O O Hf O Hf Hf O O O Hf Hf O O Hf O Hf O Hf O O O Hf O Hf O O O O O Hf O O O O O O O O O O O O O O O O Hf O O Hf Hf O O O Hf O O Hf Hf O O O Hf O O Hf Hf O Hf Hf Hf O Ti Sc O O O O O Sc O O Sc O Ti O Sc Sc O O Sc O", "tags": "110010010100100011101110111010101001111001101001011001010110000100111010212121212121211122222212111112212222111211112111111211222211222212212122111111111111111111111", "positions_angstrom": [[6.067, 8.959, 14.611], [4.325, 8.502, 10.067], [0.344, 5.976, 6.378], [9.718, 9.804, 5.567], [2.984, 1.908, 8.723], [4.152, 6.838, 8.065], [7.251, 0.693, 5.451], [9.628, 4.281, 10.719], [0.529, 8.757, 7.685], [8.454, 10.09, 10.722], [0.458, 9.596, 9.058], [3.5, 6.407, 6.638], [3.044, 4.829, 11.398], [6.832, 5.11, 6.928], [0.654, 3.058, 8.11], [5.507, 4.121, 6.797], [7.072, 10.247, 9.908], [9.07, 7.729, 12.729], [7.97, 5.702, 9.29], [6.113, 8.684, 8.071], [10.015, 2.768, 12.734], [4.194, 2.834, 9.351], [8.509, 5.464, 10.797], [4.323, 5.068, 6.181], [10.354, 8.029, 13.614], [2.101, 9.893, 11.748], [4.026, 3.022, 15.364], [5.189, 3.599, 8.305], [1.384, 1.989, 9.042], [5.562, 2.706, 5.925], [4.25, 4.536, 12.406], [8.28, 10.356, 7.654], [5.712, 10.266, 12.143], [6.818, 10.139, 8.338], [4.544, 0.043, 5.535], [0.324, 3.506, 11.479], [3.589, 1.949, 14.229], [8.544, 5.982, 17.723], [9.528, 9.363, 9.787], [5.759, 1.071, 6.088], [3.595, 9.379, 7.685], [3.054, 6.392, 11.008], [5.081, 1.968, 10.426], [9.48, 6.137, 7.308], [3.219, 0.508, 11.395], [8.721, 3.647, 7.658], [3.735, 7.748, 5.676], [1.484, 9.371, 10.313], [0.486, 8.895, 6.051], [1.012, 2.358, 10.578], [9.292, 6.719, 11.47], [1.92, 6.02, 6.856], [4.563, 8.34, 8.489], [8.818, 1.04, 11.302], [1.916, 9.595, 5.606], [3.318, 4.0, 10.047], [0.292, 7.362, 5.482], [3.889, 7.698, 11.414], [4.743, 0.975, 11.706], [8.717, 0.44, 6.183], [3.476, 9.358, 6.057], [0.119, 4.393, 5.899], [10.071, 3.192, 6.894], [8.563, 1.87, 12.682], [9.642, 1.796, 6.181], [0.574, 0.648, 8.681], [5.232, 7.412, 12.254], [1.532, 4.48, 11.959], [4.629, 2.01, 12.989], [8.234, 5.179, 7.795], [8.274, 9.086, 12.006], [5.866, 0.78, 7.684], [6.837, 6.104, 21.8], [3.328, 3.316, 19.706], [5.088, 7.217, 21.509], [6.91, 7.229, 18.043], [6.835, 4.731, 23.272], [5.067, 4.52, 19.243], [1.589, 3.44, 22.9], [3.393, 5.462, 15.976], [3.338, 4.731, 23.271], [6.777, 0.576, 19.474], [8.588, 8.69, 22.896], [4.844, 9.791, 15.885], [1.59, 9.946, 21.313], [3.263, 8.468, 15.57], [8.595, 4.603, 19.231], [10.293, 0.631, 19.64], [3.336, 6.104, 21.798], [3.337, 9.981, 23.272], [10.338, 0.857, 21.796], [10.338, 4.734, 23.273], [3.338, 2.29, 23.327], [6.838, 7.54, 23.325], [1.532, 9.784, 19.244], [1.589, 4.695, 21.316], [2.909, 7.162, 17.055], [10.364, 5.83, 19.704], [5.564, 5.709, 17.536], [1.684, 0.636, 17.781], [7.164, 5.142, 11.619], [8.586, 4.695, 21.317], [8.588, 3.44, 22.9], [5.281, 8.403, 17.442], [10.338, 2.292, 23.324], [3.337, 7.54, 23.323], [5.088, 1.969, 21.51], [10.338, 7.543, 23.324], [7.016, 3.264, 16.328], [1.406, 5.798, 17.641], [7.222, 2.705, 12.667], [8.586, 9.945, 21.312], [3.055, 8.554, 18.714], [10.342, 8.647, 19.119], [6.645, 0.459, 16.07], [3.362, 0.427, 19.772], [8.587, 7.22, 21.508], [4.908, 3.108, 17.758], [6.815, 5.902, 19.706], [6.621, 1.842, 17.621], [8.337, 8.718, 17.33], [8.719, 0.928, 17.547], [10.608, 1.874, 17.556], [6.837, 0.854, 21.8], [4.788, 0.495, 17.677], [10.187, 3.393, 18.818], [10.337, 9.983, 23.266], [1.589, 8.69, 22.896], [5.087, 9.942, 21.315], [1.589, 1.972, 21.509], [8.592, 9.906, 19.117], [1.672, 4.554, 19.196], [5.089, 4.693, 21.314], [6.838, 2.29, 23.326], [6.838, 9.981, 23.271], [5.088, 8.688, 22.898], [3.398, 5.82, 19.515], [8.587, 1.971, 21.508], [3.337, 0.854, 21.8], [5.419, 4.379, 15.998], [1.587, 7.22, 21.508], [5.017, 9.635, 19.182], [10.337, 6.106, 21.8], [5.089, 3.439, 22.898], [1.947, 3.199, 17.577], [6.419, 8.612, 12.928], [1.254, 8.937, 14.789], [0.202, 2.749, 15.789], [10.578, 10.417, 15.587], [2.093, 2.528, 14.006], [8.786, 0.939, 13.983], [1.176, 10.394, 12.976], [0.365, 1.399, 14.236], [2.896, 8.598, 12.342], [1.041, 7.92, 16.531], [8.462, 10.243, 15.782], [3.573, 0.482, 14.872], [6.07, 4.191, 12.697], [6.862, 8.578, 19.504], [2.081, 3.91, 15.714], [10.276, 7.062, 17.884], [7.744, 7.386, 13.563], [6.185, 4.934, 14.267], [3.337, 1.889, 18.312], [7.043, 3.356, 19.119]]}, "run_times": ["melt and quench of 2 cells with the learned potential PET-MAD, 64 runs (165 atoms): 2,443 to 5,454 s each on 4 vCPUs (AMD EPYC, Intel Xeon).", "r²SCAN relaxation, 128 runs (165 atoms): 82 to 1,142 s each on 16 vCPUs (AMD EPYC, Intel Xeon).", "HSE06 single point, 4 runs (165 atoms): 401 to 666 s each on 16 vCPUs (AMD EPYC)."]}